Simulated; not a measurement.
{"formula": "Ti5Ru4Ga", "space_group": "P4/mmm", "property": "electric field gradients and quadrupole couplings", "method": {"name": "r²SCAN", "program": "dft", "known_error": "In our tests on 74 crystals, 83 quadrupole couplings of various elements lay typically 10% from the measured ones, and within 25% four times in five, though small ones can be far off."}, "notes": ["The gradients are for atoms at rest. Vzz is the tensor's principal value of largest size. A coupling is the size of eQVzz/h, for the isotope's tabulated quadrupole moment Q (Stone, IAEA, INDC(NDS)-0833, 2021). A site's number counts its element's sites in the structure's order."], "values": {"sites": {"Ti1": {"Vzz_1e21_V_per_m2": -0.18, "asymmetry": 0.0, "isotope": "49Ti", "quadrupole_coupling_size_MHz": 1.09, "highest_NQR_line_MHz": 0.235}, "Ti2": {"Vzz_1e21_V_per_m2": -0.68, "asymmetry": 0.0, "isotope": "49Ti", "quadrupole_coupling_size_MHz": 4.04, "highest_NQR_line_MHz": 0.865}, "Ti3": {"Vzz_1e21_V_per_m2": -0.06, "asymmetry": 0.0, "isotope": "49Ti", "quadrupole_coupling_size_MHz": 0.38, "highest_NQR_line_MHz": 0.081}, "Ru1": {"Vzz_1e21_V_per_m2": null}, "Ru2": {"Vzz_1e21_V_per_m2": 1.54, "asymmetry": 0.0, "isotope": "101Ru", "quadrupole_coupling_size_MHz": 17.2, "highest_NQR_line_MHz": 5.15}, "Ga": {"Vzz_1e21_V_per_m2": -1.6, "asymmetry": 0.0, "Vzz_axis": "along c", "isotope": "69Ga", "quadrupole_coupling_size_MHz": 6.63, "highest_NQR_line_MHz": 3.31}}}, "structure": {"cell": {"a": 3.086, "c": 15.35}, "sites": [["Ti", "1a", 0, 0, 0], ["Ti", "2g", 0, 0, 0.1977], ["Ti", "2g", 0, 0, 0.3936], ["Ru", "2h", 0.5, 0.5, 0.0994], ["Ru", "2h", 0.5, 0.5, 0.2986], ["Ga", "1d", 0.5, 0.5, 0.5]], "relaxed_in": "r²SCAN", "starting_structure": "a calculated one from the Alexandria database"}, "ground_state": {"method": "r²SCAN", "program": "dft", "energy_above_hull_meV_per_atom": 34, "magnetic_order": "none"}, "notes_on_the_results": {"notes": ["In 10²¹ V/m², Vzz comes out as +0.08 (asymmetry 0.00) at Ru1. That isn't given as a value, since it changes much with the k-points.", "By Löwdin's projections, Ga's p orbital along the axis of Vzz holds 0.97 electrons, and the two across it 0.85 each on average. These counts move charge from anions to cations, so they compare only between sites with like neighbours, and to about 0.03 electron. In our tests an imbalance of under 0.2 electron followed the gradient poorly.", "At Ti1, Ti2, Ti3 and Ru2, a coarser mesh of k-points may change the gradient by up to a quarter, or by 0.04 × 10²¹ V/m² where it is small."]}, "run_times": {"this_property": ["r²SCAN single point with electric field gradients, 2 runs (10 atoms): 11 s (1,350 k-points) and 19 s (2,704 k-points) on 16 vCPUs (AMD EPYC).", "r²SCAN single point (10 atoms, 576 k-points): 19 s on 4 vCPUs (AMD EPYC).", "Together these used 9.3 vCPU-minutes."]}}